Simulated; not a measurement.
{"formula": "MgS", "space_group": "F-43m", "property": "Bader charges", "method": {"name": "r²SCAN, with Bader's analysis of the density", "program": "our DFT code", "known_error": "In our tests on over 100 crystals, our DFT code's and VASP's mean charges of an element differed by 0.01 e in the median, and by about 0.3 e at most, in perchlorates, where our DFT code's match a calculation with all the electrons."}, "notes": ["A Bader charge is not an oxidation state: in a salt it's usually smaller, and in an alloy it also counts how the atoms share the space.", "Our own script averages the atoms' charges, and gives any maximum of the density on a bond between two like atoms of a non-metal or metalloid to those atoms.", "The remaining notes are on the crystal's structure and ground state.", "The gap in r²SCAN is typically 20 to 30% too narrow, by our tests."], "values": {"mean_charges_e": {"Mg": 1.68, "S": -1.68}, "mean_basin_volumes_Å3": {"Mg": 6.3, "S": 39.0}}, "structure": {"cell": {"a": 5.663}, "sites": [["Mg", "4a", 0, 0, 0], ["S", "4c", 0.25, 0.25, 0.25]], "relaxed_in": "r²SCAN", "starting_structure": "a calculated one from the Open Quantum Materials Database"}, "ground_state": {"method": "r²SCAN", "program": "our DFT code", "energy_above_hull_meV_per_atom": 31, "magnetic_order": "none"}, "notes_on_the_results": {"notes": ["The remaining notes are on the crystal's structure and ground state.", "The crystal lies 31 meV per atom above another structure of this formula, a measured one (COD 9008672) in space group Fm-3m."]}, "run_times": {"this_property": ["Our DFT code, r²SCAN single point with Bader charges (2 atoms, 9×9×9 k-mesh): 2 s on 4 vCPUs (Intel Xeon)."]}}